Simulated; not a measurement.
{"material": "amorphous SiO₂/largely crystalline HfO₂ with an oxide layer of 75% Ga and 25% C", "family": "dipole layers between amorphous silica and largely crystalline hafnia", "design": {"dopant": "C", "codopant": "Ga", "share": 75}, "added_cations_1e14_per_cm2": {"C": 1.81, "Ga": 5.44}, "method": "Learned potentials made this structure. NEP89 quenched the two films, and PET-MAD relaxed them, and then, with every mass set to 25 u, melted the middle of the stack at 5000 K, held it at 3200 K for 4.5 ps, cooled it to 1400 K in 9 ps and then to 100 K, and relaxed it. r²SCAN at 500 eV (PAW, Γ point, dipole correction) then relaxed it for up to 12 steps, towards 0.12 eV/Å. Atoms tagged 0 stayed where the potentials put them, and those tagged 2 moved as one body. The undoped stacks' and crystalline oxides' values were calculated beforehand in the DFT code, with the same PAW files. A threshold shift is the vacuum step of a blank, which is the same stack with a layer of HfO₂, less this stack's. In trials with C alone, no chain of bonds joined the silica to the hafnia in 12 of 16 cells. The shift of such a cell is that of two separate faces with the oxide between them, and not of a bonded gate stack. About half of the carbon was free CO₂.", "check_against_measurements": "This method missed its check: for six elements, differences between mean shifts were 0.32 V off, where 0.25 was allowed and predicting no change gives 0.44. That supports a large change's direction, and not its size. The other quantities are unchecked. No measured shift was compared for C. No measured shift was compared for Ga.", "limits": "There is no silicon channel, gate metal or fixed charge, and the layer was put at the interface by hand. The potentials have no explicit long-range electrostatics. PET-MAD's energies favour large dipoles more than r²SCAN's do, so it probably exaggerates differences between layers. The slab's free faces can set its gap. The melt's height is fixed by an assumed volume for each oxide, which the added thickness mostly repeats.", "note": "This is one small glass. Its step scatters from glass to glass by 0.6 to 1.2 V, depending on the layer, so only the mean of many is a prediction. A state's shares are as the DFT code divides it among the atoms, and another division would give other shares.", "zero_of_the_shifts": "The blank only adds HfO₂ to HfO₂, which should shift nothing, yet its vacuum step lies 0.26 ± 0.05 V from that of the stack with no layer, for an unknown cause. So the zero of these shifts is unsure by about that much, and those from the blank were mostly more negative than the measured ones.", "threshold_shift_of_all_cells_V": {"mean": 0.051, "standard_error": 0.082, "cells": 126, "mean_from_the_stack_with_no_layer": 0.314}, "r2SCAN": {"vacuum_step_hafnia_less_silica_eV": -1.377, "slab_gap_eV": 4.333, "highest_filled_state_shares": {"O": 0.96, "Si": 0.0, "Hf": 0.04, "Ga": 0.0, "C": 0.0}, "lowest_empty_state_shares": {"O": 0.43, "Si": 0.01, "Hf": 0.41, "Ga": 0.02, "C": 0.13}, "threshold_shift_V": -0.445, "largest_force_left_eV_per_angstrom": 0.085, "dopants": {"C": {"effective_coordination_number": 2.97, "oxygen_bond_angstrom": 1.278, "share_of_its_oxygens_on_Si": 0.17, "share_of_its_oxygens_on_Hf": 0.67}, "Ga": {"effective_coordination_number": 3.99, "oxygen_bond_angstrom": 1.853, "share_of_its_oxygens_on_Si": 0.22, "share_of_its_oxygens_on_Hf": 0.72}}, "Si_O_Si_bridges": 44, "oxygens_on_one_Si": 8, "O_O_bonds": 0}, "structure_from_the_learned_potentials": {"cell_angstrom": [10.5, 10.5, 29.0], "elements": "O O Si O O O O O O Si Si Si Si O O Si O Si O O O Si Si O O Si O O Si O O O O Si O Si Si O O Si O O O O O O O O Si O O O Si O O O O Si Si Si Si O Si Si O O O O O Si O O Hf O O Hf O Hf Hf O O O Hf Hf O O Hf O Hf O Hf O O O Hf O Hf O O O O O Hf O O O O O O O O O O O O O O O O Hf O O Hf Hf O O O Hf O O Hf Hf O O O Hf O O Hf Hf O Hf Hf Hf O O Ga O O O O O O C O C O Ga O Ga Ga O O Ga Ga", "tags": "110010010100100011101110111010101001111001101001011001010110000100111010212121212121211122222212111112212222111211112111111211222211222212212122111111111111111111111", "positions_angstrom": [[9.657, 2.076, 12.439], [4.332, 8.555, 9.864], [0.344, 5.976, 6.198], [9.718, 9.804, 5.386], [3.197, 3.849, 9.614], [4.152, 6.838, 7.884], [7.251, 0.693, 5.27], [9.626, 4.438, 11.006], [0.529, 8.757, 7.505], [6.932, 9.919, 11.319], [0.458, 9.596, 8.877], [3.5, 6.407, 6.458], [5.814, 5.745, 11.839], [6.832, 5.11, 6.748], [0.654, 3.058, 7.929], [5.507, 4.121, 6.616], [6.879, 10.215, 9.745], [9.477, 8.428, 11.076], [7.91, 5.498, 9.162], [6.113, 8.684, 7.89], [1.104, 2.501, 10.518], [4.771, 3.657, 9.679], [8.581, 5.644, 10.633], [4.323, 5.068, 6.001], [0.219, 8.643, 12.092], [1.552, 9.445, 11.613], [3.727, 3.49, 14.355], [5.189, 3.599, 8.124], [0.324, 2.078, 9.184], [5.562, 2.706, 5.744], [4.896, 7.048, 11.898], [8.28, 10.356, 7.474], [5.242, 2.312, 10.544], [6.818, 10.139, 8.157], [4.544, 0.043, 5.354], [0.48, 1.425, 13.154], [4.644, 4.808, 14.58], [5.496, 9.537, 11.954], [9.606, 9.306, 9.72], [5.759, 1.071, 5.908], [3.595, 9.379, 7.505], [10.461, 0.676, 14.505], [7.404, 5.997, 11.697], [9.48, 6.137, 7.127], [1.445, 2.66, 13.507], [8.721, 3.647, 7.478], [3.735, 7.748, 5.496], [1.63, 9.322, 9.982], [0.486, 8.895, 5.871], [9.285, 2.096, 9.754], [9.563, 6.903, 10.622], [1.92, 6.02, 6.675], [4.563, 8.34, 8.309], [7.531, 3.257, 11.352], [1.916, 9.595, 5.426], [5.376, 4.868, 10.574], [0.292, 7.362, 5.301], [4.375, 8.484, 11.462], [6.361, 2.214, 11.718], [8.717, 0.44, 6.002], [3.476, 9.358, 5.876], [0.119, 4.393, 5.719], [10.071, 3.192, 6.713], [9.104, 2.891, 11.16], [9.642, 1.796, 6.001], [0.574, 0.648, 8.501], [2.95, 8.825, 12.13], [1.321, 0.427, 12.189], [5.819, 2.436, 13.219], [8.234, 5.179, 7.615], [8.06, 8.846, 11.733], [5.866, 0.78, 7.504], [6.608, 5.834, 22.203], [3.916, 7.976, 18.716], [4.86, 6.947, 21.912], [6.06, 9.989, 16.38], [6.607, 4.46, 23.675], [4.909, 4.778, 19.664], [1.361, 3.17, 23.303], [10.422, 9.558, 16.627], [3.11, 4.461, 23.674], [6.614, 0.277, 20.085], [8.36, 8.42, 23.299], [3.662, 1.612, 18.453], [1.362, 9.675, 21.716], [5.828, 4.538, 15.747], [0.298, 7.63, 17.32], [8.821, 5.039, 15.092], [3.108, 5.834, 22.2], [3.109, 9.71, 23.675], [10.11, 0.587, 22.199], [10.109, 4.463, 23.676], [3.11, 2.02, 23.73], [6.61, 7.27, 23.728], [1.268, 10.098, 19.558], [1.361, 4.424, 21.719], [1.779, 4.482, 14.175], [10.149, 5.795, 20.124], [4.969, 5.502, 17.581], [1.872, 0.49, 17.768], [3.098, 2.462, 16.716], [8.358, 4.425, 21.72], [8.36, 3.17, 23.302], [9.944, 0.189, 19.971], [10.11, 2.022, 23.727], [3.109, 7.269, 23.725], [4.86, 1.698, 21.912], [10.11, 7.273, 23.727], [3.099, 5.514, 20.037], [7.45, 10.475, 14.918], [5.359, 1.262, 15.622], [8.358, 9.674, 21.715], [10.007, 1.964, 17.181], [1.713, 6.1, 17.703], [7.77, 10.208, 17.513], [3.188, 0.35, 20.057], [8.359, 6.949, 21.911], [5.148, 8.268, 16.173], [6.665, 8.267, 19.522], [9.138, 0.536, 16.021], [1.012, 8.326, 19.054], [6.66, 5.596, 20.057], [8.452, 5.885, 19.053], [6.609, 0.584, 22.202], [2.779, 0.257, 14.833], [1.816, 3.074, 18.867], [10.109, 9.713, 23.668], [1.361, 8.42, 23.299], [4.859, 9.672, 21.718], [1.361, 1.701, 21.912], [8.123, 9.635, 19.481], [1.288, 4.948, 19.293], [4.86, 4.422, 21.717], [6.61, 2.02, 23.728], [6.61, 9.711, 23.674], [4.86, 8.418, 23.301], [4.933, 2.972, 19.061], [8.359, 1.701, 21.911], [3.109, 0.584, 22.203], [3.611, 7.217, 16.914], [1.359, 6.95, 21.91], [5.022, 9.313, 19.664], [10.108, 5.835, 22.203], [4.86, 3.169, 23.301], [3.493, 5.82, 15.124], [9.639, 4.694, 17.962], [1.663, 10.085, 16.045], [2.084, 8.294, 16.303], [0.745, 3.837, 15.891], [9.834, 6.928, 15.65], [7.24, 0.86, 11.934], [2.205, 5.009, 12.315], [8.174, 2.413, 15.577], [6.0, 5.005, 16.941], [7.12, 4.938, 17.468], [9.753, 5.89, 14.908], [0.14, 5.715, 13.999], [1.253, 2.543, 17.148], [5.544, 5.132, 13.316], [2.076, 3.912, 10.971], [6.826, 1.753, 14.539], [8.976, 7.663, 18.399], [4.882, 0.065, 17.993], [9.354, 3.697, 16.366], [3.671, 1.78, 15.078]]}, "structure_after_r2SCAN": {"cell_angstrom": [10.5, 10.5, 29.0], "elements": "O O Si O O O O O O Si Si Si Si O O Si O Si O O O Si Si O O Si O O Si O O O O Si O Si Si O O Si O O O O O O O O Si O O O Si O O O O Si Si Si Si O Si Si O O O O O Si O O Hf O O Hf O Hf Hf O O O Hf Hf O O Hf O Hf O Hf O O O Hf O Hf O O O O O Hf O O O O O O O O O O O O O O O O Hf O O Hf Hf O O O Hf O O Hf Hf O O O Hf O O Hf Hf O Hf Hf Hf O O Ga O O O O O O C O C O Ga O Ga Ga O O Ga Ga", "tags": "110010010100100011101110111010101001111001101001011001010110000100111010212121212121211122222212111112212222111211112111111211222211222212212122111111111111111111111", "positions_angstrom": [[9.649, 2.095, 12.432], [4.319, 8.547, 9.864], [0.344, 5.976, 6.198], [9.718, 9.804, 5.386], [3.191, 3.991, 9.604], [4.152, 6.838, 7.884], [7.251, 0.693, 5.27], [9.63, 4.45, 11.013], [0.529, 8.757, 7.505], [6.903, 9.957, 11.314], [0.458, 9.596, 8.877], [3.5, 6.407, 6.458], [5.814, 5.775, 11.838], [6.832, 5.11, 6.748], [0.654, 3.058, 7.929], [5.507, 4.121, 6.616], [6.864, 10.25, 9.742], [9.447, 8.444, 11.069], [7.912, 5.488, 9.165], [6.113, 8.684, 7.89], [1.179, 2.475, 10.496], [4.756, 3.724, 9.673], [8.573, 5.649, 10.638], [4.323, 5.068, 6.001], [0.19, 8.637, 12.087], [1.526, 9.438, 11.619], [3.682, 3.462, 14.352], [5.189, 3.599, 8.124], [0.35, 2.078, 9.186], [5.562, 2.706, 5.744], [4.931, 7.101, 11.924], [8.28, 10.356, 7.474], [5.191, 2.387, 10.57], [6.818, 10.139, 8.157], [4.544, 0.043, 5.354], [0.445, 1.412, 13.171], [4.589, 4.786, 14.55], [5.455, 9.598, 11.932], [9.598, 9.32, 9.714], [5.759, 1.071, 5.908], [3.595, 9.379, 7.505], [10.379, 0.66, 14.502], [7.412, 5.989, 11.725], [9.48, 6.137, 7.127], [1.425, 2.625, 13.553], [8.721, 3.647, 7.478], [3.735, 7.748, 5.496], [1.618, 9.319, 9.988], [0.486, 8.895, 5.871], [9.317, 2.11, 9.761], [9.529, 6.923, 10.608], [1.92, 6.02, 6.675], [4.563, 8.34, 8.309], [7.522, 3.268, 11.312], [1.916, 9.595, 5.426], [5.394, 4.94, 10.54], [0.292, 7.362, 5.301], [4.36, 8.509, 11.461], [6.337, 2.257, 11.717], [8.717, 0.44, 6.002], [3.476, 9.358, 5.876], [0.119, 4.393, 5.719], [10.071, 3.192, 6.713], [9.095, 2.905, 11.156], [9.642, 1.796, 6.001], [0.574, 0.648, 8.501], [2.928, 8.818, 12.132], [1.278, 0.416, 12.196], [5.815, 2.489, 13.219], [8.234, 5.179, 7.615], [8.028, 8.876, 11.72], [5.866, 0.78, 7.504], [6.522, 5.737, 22.191], [3.829, 7.935, 18.694], [4.773, 6.85, 21.9], [5.984, 9.947, 16.358], [6.52, 4.364, 23.663], [4.822, 4.706, 19.649], [1.274, 3.073, 23.291], [10.337, 9.514, 16.636], [3.023, 4.364, 23.662], [6.536, 0.199, 20.067], [8.273, 8.323, 23.287], [3.594, 1.541, 18.429], [1.275, 9.578, 21.705], [5.761, 4.551, 15.726], [0.208, 7.581, 17.316], [8.786, 4.975, 15.039], [3.021, 5.737, 22.189], [3.022, 9.614, 23.663], [10.023, 0.49, 22.187], [10.022, 4.366, 23.664], [3.023, 1.923, 23.718], [6.523, 7.173, 23.716], [1.188, 10.036, 19.552], [1.274, 4.328, 21.708], [1.727, 4.477, 14.193], [10.067, 5.725, 20.117], [4.871, 5.457, 17.576], [1.794, 0.434, 17.77], [3.026, 2.396, 16.696], [8.271, 4.328, 21.708], [8.273, 3.073, 23.291], [9.859, 0.11, 19.967], [10.023, 1.925, 23.715], [3.022, 7.173, 23.714], [4.773, 1.602, 21.901], [10.023, 7.176, 23.715], [3.016, 5.454, 20.03], [7.392, 10.464, 14.907], [5.261, 1.204, 15.572], [8.271, 9.578, 21.703], [9.94, 1.931, 17.177], [1.632, 6.06, 17.679], [7.686, 10.151, 17.499], [3.115, 0.292, 20.043], [8.272, 6.853, 21.9], [5.061, 8.235, 16.15], [6.578, 8.197, 19.507], [9.062, 0.502, 16.027], [0.942, 8.271, 19.045], [6.573, 5.504, 20.052], [8.362, 5.842, 19.063], [6.522, 0.487, 22.191], [2.675, 0.216, 14.825], [1.742, 3.04, 18.848], [10.022, 9.616, 23.657], [1.274, 8.323, 23.287], [4.772, 9.575, 21.706], [1.274, 1.605, 21.9], [8.05, 9.562, 19.459], [1.212, 4.906, 19.275], [4.774, 4.326, 21.706], [6.523, 1.923, 23.717], [6.523, 9.614, 23.662], [4.773, 8.321, 23.29], [4.845, 2.912, 19.037], [8.272, 1.604, 21.9], [3.022, 0.488, 22.192], [3.53, 7.181, 16.891], [1.272, 6.853, 21.899], [4.948, 9.251, 19.648], [10.022, 5.738, 22.192], [4.774, 3.072, 23.289], [3.427, 5.786, 15.101], [9.552, 4.692, 17.936], [1.577, 10.039, 16.046], [1.994, 8.247, 16.288], [0.685, 3.81, 15.89], [9.666, 6.912, 15.667], [7.206, 0.894, 11.937], [2.134, 4.992, 12.336], [8.08, 2.389, 15.615], [5.917, 5.004, 16.927], [7.041, 4.962, 17.445], [9.68, 5.876, 14.912], [0.123, 5.756, 14.05], [1.186, 2.502, 17.135], [5.478, 5.13, 13.287], [2.056, 3.945, 10.95], [6.754, 1.734, 14.547], [8.91, 7.632, 18.44], [4.821, 0.016, 17.968], [9.285, 3.663, 16.357], [3.569, 1.741, 15.038]]}, "run_times": ["melt and quench of 2 cells with the learned potential PET-MAD, 64 runs (165 atoms): 2,053 to 5,381 s each on 4 vCPUs (AMD EPYC, Intel Xeon).", "r²SCAN relaxation, 126 runs (165 atoms): 139 to 1,157 s each on 16 vCPUs (AMD EPYC, Intel Xeon).", "HSE06 single point, 4 runs (165 atoms): 400 to 751 s each on 16 vCPUs (AMD EPYC, Intel Xeon)."]}